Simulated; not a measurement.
{"formula": "Sr2CuF7", "space_group": "C2/c", "property": "spin–orbit splittings at the band edges", "method": {"name": "r²SCAN with spin–orbit coupling", "program": "dft", "known_error": "In our tests on 11 semiconductors with no atom heavier than tellurium, r²SCAN's split-off energies were typically 5% under the measured ones (in Carrier and Wei, arXiv:cond-mat/0403409), while its gaps are usually too narrow, and its spin splittings have had only one test against measurement (Sakano et al., arXiv:1205.3005)."}, "notes": ["The bands, and so the gap, were made self-consistent with spin–orbit coupling, with no atom moved.", "The crystal has an inversion, which with time reversal keeps every level twofold, so no band's spins are split.", "Coordinates of k are in the reciprocal axes of the conventional cell.", "The remaining notes are on the crystal's structure and ground state.", "In our tests on oxides and fluorides of Cu or Ag that is beyond divalent, the gap in r²SCAN was typically 45 to 65% narrower than HSE06's, which may itself be too wide."], "caution": "The crystal's structure or ground state is in some doubt; see the notes after the results.", "structure": {"cell": {"a": 12.108, "b": 8.027, "c": 6.413, "beta": 103.98}, "sites": [["Sr", "8f", 0.1633, 0.1568, 0.2419], ["Cu", "4e", 0, 0.7117, 0.25], ["F", "4e", 0, 0.9851, 0.25], ["F", "8f", 0.0259, 0.3001, 0.4893], ["F", "8f", 0.1463, 0.2928, 0.8744], ["F", "8f", 0.2399, 0.0878, 0.6085]], "relaxed_in": "r²SCAN", "starting_structure": "a calculated one from the Alexandria database"}, "values": {"r²SCAN_gap_without_the_coupling_eV": 0.94, "r²SCAN_gap_with_the_coupling_eV": 0.94, "valence_top_at": "near k = (0.11, 0, 0.39)", "conduction_bottom_at": "Γ", "valence_spin_splitting_meV": 0, "valence_spin_splitting_coefficient_α_eV_Å": 0, "conduction_spin_splitting_meV": 0, "conduction_spin_splitting_coefficient_α_eV_Å": 0}, "ground_state": {"method": "r²SCAN", "program": "dft", "energy_above_hull_meV_per_atom": 77, "magnetic_order": "none"}, "notes_on_the_results": {"notes": ["Without the coupling, neither edge is a threefold level that lies clear of the other bands, so no split-off energy is given.", "The remaining notes are on the crystal's structure and ground state.", "The crystal's relaxation moved far from the starting structure."]}, "run_times": {"this_property": ["r²SCAN+SOC single point with band energies (20 atoms, 60 k-points, with a search for the band edges over many further k-points): 26 s on 16 vCPUs (AMD EPYC)."]}}